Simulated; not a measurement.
{"formula": "SrCaLaBiO6", "space_group": "Pc", "property": "refractive index and optical absorption", "method": {"name": "r²SCAN by independent particles, moved to HSE06's gap, without excitons, local fields, phonons or spin–orbit coupling", "program": "dft", "known_error": "In our tests on 54 crystals with direct gaps over 1.2 eV, it missed the refractive index measured below the gap by 3% on average, while Abbe numbers were about a quarter too high, and absorption near the edge was often only half the measured."}, "notes": ["r²SCAN misplaces the f levels of La, so the transitions from or to them are unreliable.", "The onsets share the error of HSE06's gap. In our tests on 150 semiconductors to which it gave 1 to 4 eV, HSE06 missed the measured gap by 0.3 eV on average, and was up to about 1 eV too narrow in ionic ones.", "The remaining notes are on the crystal's structure and ground state.", "The gap in r²SCAN is typically 20 to 30% too narrow, by our tests."], "structure": {"cell": {"a": 5.848, "b": 6.068, "c": 10.244, "beta": 124.91}, "sites": [["Sr", "2a", 0, 0.2026, 0], ["Ca", "2a", 0.2636, 0.2455, 0.7499], ["La", "2a", 0.5267, 0.3075, 0.497], ["Bi", "2a", 0.7635, 0.2472, 0.2504], ["O", "2a", 0.1213, 0.2057, 0.4868], ["O", "2a", 0.4259, 0.301, 0.013], ["O", "2a", 0.5271, 0.0657, 0.3085], ["O", "2a", 0.632, 0.474, 0.8147], ["O", "2a", 0.8737, 0.0463, 0.6877], ["O", "2a", 0.9993, 0.4439, 0.201]], "relaxed_in": "r²SCAN", "starting_structure": "a calculated one from the Materials Project"}, "values": {"refractive_index_at_long_wavelengths": 1.99, "electronic_permittivity": 3.98, "refractive_index_at_589_nm": 2.04, "refractive_index_at_589_nm_by_polarisation": {"at 47° from c": 2.03, "along b": 2.05, "at 13° from a": 2.06}, "birefringence_at_long_wavelengths": 0.031, "birefringence_at_589_nm": 0.033, "abbe_number": 26, "onset_of_direct_absorption_at_1_per_μm_eV": 4.16, "onset_above_band_gap_eV": 0.23, "onset_of_direct_absorption_at_10_per_μm_eV": 4.3, "direct_absorption_at_589_nm_per_μm": 0, "efficiency_of_an_ideal_solar_cell_0.5_μm_thick_by_direct_absorption_percent": 0.0}, "ground_state": {"method": "r²SCAN", "program": "dft", "energy_above_hull_meV_per_atom": 0, "magnetic_order": "none"}, "notes_on_the_results": {"notes": ["Every transition is moved up by 1.00 eV, which makes the least direct gap 4.16 eV, as in HSE06. The band gap in HSE06 is 3.93 eV, and without phonons nothing is absorbed between the two.", "The transition across r²SCAN's least direct gap, at Γ, is allowed: its Kane energy 2|p|²/m is 1.34 eV, as a mean over polarisations. That is summed over the 2 transitions within about 0.03 eV of the lowest. Another strong transition lies only 0.08 eV higher, and isn't counted.", "The polarisations' onsets lie close together: their spread, from where one reaches 1 per μm to where all do, is 0.04 eV.", "Up to 11 eV, the mean ε₂, smoothed, has peaks of 2.8 at 4.7 eV, 6.6 at 7.7 eV and 5.5 at 9.0 eV."]}, "run_times": {"this_property": ["HSE06 single point with band energies (20 atoms, 36 k-points, bands at 10 k-points): 70 s on 16 vCPUs (AMD EPYC).", "r²SCAN single point with independent-particle optics, 2 runs (20 atoms, 60 k-points): 61 s (1 k-point for the optics, 77 empty bands) and 13 min (107 empty bands) on 4 vCPUs (AMD EPYC).", "Together these used 76 vCPU-minutes."]}}